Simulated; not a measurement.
{"formula": "MnHfTaO6", "space_group": "P4_2nm", "property": "magnetic ground state among collinear orders", "method": {"name": "r²SCAN+U (U = 1.7 eV on Mn)", "program": "dft", "known_error": "On oxides and halides with a U in our tests, it told rightly whether a magnet has a net moment or is an antiferromagnet in 158 of 184, missed measured ordered moments by 0.3 μB on average, and gave an order to 10 of 11 that really have none. Its competing phases and elements may have used one too. Put on one zero, their energies agreed within 0.13 meV per atom in nine of ten, but about one magnetic run in fifty ended in another state."}, "notes": ["The moments are spins alone, and a site's is that within a sphere whose radius is about 0.4 of its atom's shortest bond.", "A label such as O1 counts that element's sites, in the structure's order.", "The values with spin–orbit coupling rest on a further run, with no atom moved and the spins started along c. All the others leave it out.", "In our tests on oxides, the gap in r²SCAN with a U missed measured ones by 0.5 eV on average, and was about as often too wide as too narrow."], "caution": "Some of these results are doubtful; see the notes after them.", "structure": {"cell": {"a": 4.782, "c": 9.186}, "sites": [["Mn", "2a", 0, 0, 0], ["Hf", "2a", 0, 0, 0.3327], ["Ta", "2a", 0, 0, 0.6655], ["O", "4c", 0.1899, 0.1899, 0.5096], ["O", "4c", 0.1883, 0.1883, 0.8368], ["O", "4c", 0.1994, 0.1994, 0.1625]], "relaxed_in": "r²SCAN+U (U = 1.7 eV on Mn)", "starting_structure": "a calculated one from the Alexandria database"}, "values": {"magnetic_order": "antiferromagnetic", "kind_of_order_is_decided_in_this_method": true, "net_moment_μB_per_formula_unit": 0.0, "site_moments_μB": {"Mn": [3.41, -3.41], "O1": [0.03, -0.03]}, "with_spin_orbit": {"sizes_of_spin_moments_μB": {"Mn": 3.41}}, "without_it_on_the_same_k_points": {"sizes_of_spin_moments_μB": {"Mn": 3.41}}, "list_of_orders": [{"order": "the ground state's order (spins opposed in half of the Mn–Mn pairs at 4.78 Å and half at 5.70 Å)", "energy_meV_per_magnetic_atom": -7.3}, {"order": "spins opposed in all of the Mn–Mn pairs at 4.78 Å and half at 5.70 Å", "energy_meV_per_magnetic_atom": -0.2}, {"order": "parallel spins", "energy_meV_per_magnetic_atom": 0}, {"order": "spins opposed in none of the Mn–Mn pairs at 4.78 Å and half at 5.70 Å", "energy_meV_per_magnetic_atom": 1.4}]}, "ground_state": {"method": "r²SCAN+U", "program": "dft", "energy_above_hull_meV_per_atom": 39}, "notes_on_the_results": {"notes": ["By their coarse meshes of k-points, the list's energies can be several meV off.", "Spins are opposed in half of the Mn–Mn pairs at 4.78 Å and in half at 5.70 Å. The spins form (100) layers 2.4 Å apart, two up and two down.", "This is the lowest state found from seven collinear starts. The list's distances and energies, per Mn, are from rougher runs with fewer k-points, on the structure relaxed from parallel spins. With the full k-points, and relaxed only where that promised a gain, this state lies 7.3 meV per Mn below parallel spins. Relaxing this order promised next to no gain, so its structure is the one to which the parallel start relaxed. The list leaves out further states, from +3.0 up.", "The electrons with a U may settle in several states, and this is the lowest that a search found in this cell."]}}